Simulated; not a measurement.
{"formula": "SrBi2Nb2O9", "space_group": "Cmc2_1", "property": "an insulator's quasiparticle gap, as photoemission measures it", "method": {"name": "G₀W₀, starting from the crystal as relaxed in r²SCAN", "program": "dft", "settings": {"start": "HSE06"}, "as_run": ["G₀W₀ from HSE06, by the DFT code, on the structure that r²SCAN relaxed in the DFT code, with the screening's full dependence on frequency and without spin–orbit coupling or phonons."], "by_quantity": ["band gap, least direct gap: G₀W₀ from HSE06"], "in_general": "One step of many-body perturbation theory corrects a starting functional's band edges for screened exchange and correlation. Excitons, phonons and spin–orbit coupling, which usually lower absorption edges, are left out. Started from r²SCAN it averaged 0.1 eV above 24 simple solids' measured gaps, and started from HSE06 0.3, scattering by 0.2. From r²SCAN, shallow filled d levels left gaps too narrow, by 1.4 eV in CuCl and 0.5 in ZnO, probably partly because our basis is incomplete. The DFT code calculates the quasiparticle levels. Our own scripts extrapolate them in plane waves and k-points, interpolate the corrections onto the crystal's denser bands, and for heavy atoms may estimate spin–orbit coupling from its effect in r²SCAN."}, "notes": ["G₀W₀ from HSE06, by the DFT code, on the structure that r²SCAN relaxed in the DFT code, with the screening's full dependence on frequency and without spin–orbit coupling or phonons."], "caution": "Some of these results are doubtful; see the notes after them.", "structure": {"cell": {"a": 24.981, "b": 5.573, "c": 5.591}, "sites": [["Sr", "4a", 0, 0.25, 0], ["Bi", "8b", 0.1998, 0.2188, 0.078], ["Nb", "8b", 0.0835, 0.2504, 0.4966], ["O", "4a", 0, 0.297, 0.4636], ["O", "8b", 0.0675, 0.0188, 0.7378], ["O", "8b", 0.0847, 0.4754, 0.1987], ["O", "8b", 0.1567, 0.1833, 0.4613], ["O", "8b", 0.2501, 0.479, 0.2829]], "relaxed_in": "r²SCAN", "starting_structure": "a calculated one from the Materials Project"}, "values": {"band_gap_by_G₀W₀_from_HSE06_in_eV": 4.24, "least_direct_gap_by_G₀W₀_from_HSE06_in_eV": 4.25, "excess_of_the_least_direct_gap_over_the_band_gap_by_G₀W₀_from_HSE06_in_eV": 0.01}, "notes_on_the_results": {"notes": ["Band gap by G₀W₀: 4.24 eV, indirect, from the zone-boundary point k = (1, 0, 0) to Γ. At their nearest, the two edges' k-points lie 0.25 Å⁻¹ apart. The least direct gap is 4.25 eV, at the zone-boundary point k = (1, 0, 0). Other k-points, in another valley or along a flat band, lie so near an edge in energy that whether the gap is direct is too close to tell. Taken at face value, the conduction band is 0.01 eV higher at the zone-boundary point k = (1, 0, 0) than at Γ. In r²SCAN the conduction-band bottom is at the zone-boundary point k = (1, 0, 0), where G₀W₀'s band is too near its own bottom to tell which is lower. Here k is in the reciprocal axes of the conventional cell.", "In HSE06, G₀W₀'s two edge states lie 3.61 eV apart. With bare exact exchange in place of HSE06's exchange and correlation they would lie 11.8 eV apart, so screening takes back 7.6 eV. The quasiparticles' weights Z are 0.78 at the top and 0.81 at the bottom.", "Convergence: 20 k-points, with the screening and the empty bands cut off at 100 eV, give an unconverged 4.05 eV. Extrapolating the mesh, from 9 and 20 points, changes that by −0.01 eV. Extrapolating the basis, by runs with harder PAW files and cutoffs of up to 260 eV on a coarser mesh, from r²SCAN, and by a remainder that is fitted to higher cutoffs in small cells, changes it by +0.20 eV. An edge lies between the mesh's points, where the correction is interpolated. The numerical error is about ±0.07 eV, mostly from the basis.", "Spin–orbit coupling changes r²SCAN's gap by under 0.02 eV."], "on_the_method": {"caveats": ["An edge lies between the mesh's points, where the correction is interpolated. The numerical error is about ±0.07 eV, mostly from the basis."], "uncertainty_of_the_calculation": {"band gap": "0.07 eV"}}}, "run_times": {"this_calculation": ["G₀W₀@HSE06 quasiparticle energies with their ground state (28 atoms, 9 k-points, 1,004 bands, 100 eV screening cutoff): 86 s on 16 vCPUs (Intel Xeon).", "G₀W₀@HSE06 quasiparticle energies with their ground state (28 atoms, 20 k-points, 1,004 bands, 100 eV screening cutoff): 2.8 min on 60 vCPUs (AMD EPYC).", "G₀W₀@r²SCAN quasiparticle energies with their ground state, 2 runs (28 atoms, 4 k-points): 27 s (1,004 bands, 100 eV screening cutoff) and 54 s (1,087 bands, 105 eV screening cutoff) on 4 vCPUs (AMD EPYC).", "G₀W₀@r²SCAN quasiparticle energies with their ground state (28 atoms, 4 k-points, 2,009 bands, 165 eV screening cutoff): 53 s on 16 vCPUs (AMD EPYC).", "G₀W₀@r²SCAN quasiparticle energies with their ground state (28 atoms, 4 k-points, 3,840 bands, 260 eV screening cutoff): 3.0 min on 60 vCPUs (AMD EPYC).", "r²SCAN single point with band energies, 2 runs (28 atoms, 36 k-points): 16 s (bands at 1 k-point) and 17 s (bands at 3 k-points) on 4 vCPUs (AMD EPYC).", "r²SCAN+SOC single point with band energies (28 atoms, 36 k-points, with a search for the band edges over many further k-points): 57 s on 16 vCPUs (Intel Xeon).", "Together these used 6.8 vCPU-hours."]}}